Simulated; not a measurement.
{"material": "ZrO2 with Al on 12.5% of the cation sites, Ge on 6.25% of the cation sites and compensating vacancies on 3.12% of the O sites, stress-free", "wanted": "its permittivity, stiffness and piezoelectric constants", "series": ["Fluorite oxides with 4 Al on cation sites, 2 Ge on cation sites and 2 anion vacancies, in a cell of 32 formula units, stress-free: the host changes", "ZrO2 with 4 Al on cation sites, 2 X on cation sites and 2 anion vacancies, in a cell of 32 formula units, stress-free: the element X changes", "ZrO2 with 2n Al on cation sites, n Ge on cation sites and n anion vacancies, in a cell of 32 formula units, stress-free: the number n changes", "ZrO2 with 4 X on cation sites, 2 Ge on cation sites and 2 anion vacancies, in a cell of 32 formula units, stress-free: the element X changes"], "method": "Plane-wave PAW DFT in our DFT code, at 0 K, in a neutral periodic cell of 32 formula units, Zr26Al4Ge2O62, with a smooth cutoff centred at 570 eV (510 in HSE06). Structures were searched with the learned potential PET-MAD, and relaxed on the forces of r²SCAN+rVV10. The cations are in one fixed quasi-random arrangement. Vacancies and guest anions are on the lowest sites that a search of each stress-free phase found. The search for the tetragonal phase leans against forms in which Hf and Zr lose their eighth bond, so such a form can lie lower. The cell's edges are relaxed and its angles held, but for the monoclinic one. Values in r²SCAN, PBEsol, LDA and HSE06 are each relaxed again in that functional, on its own lattice. Gaps are between the last filled and the first empty level on four k-points that include Γ, after a search for lower electronic states. Optical permittivities and Born charges are by perturbation theory, on k-points that our DFT code refines. The ions' harmonic response, the stiffness and the Berry phases are by finite differences on the k-point (¼, ¼, ¼), and in HSE06 on those four points.", "definitions": "Permittivities are relative and at fixed strain, stiffnesses are at fixed field, and piezoelectric constants are the proper ones. All are those of one domain, with no part from moving walls, hopping defects or a change of phase. Axes 1, 2 and 3 are x, y and z, which lie along or near each cell's a, b and c. In the polar phase a is the long axis, and c points along the polarisation as counted from the fluorite structure. The tetragonal phase has a cell like the fluorite's, and its fourfold axis is that of its largest shift, which is usually a. d33f is along c, with the plane across it clamped. A mean is a third of the trace. The effective polar frequency is that at which one vibration with all the Born charges' strength would give the ions' part of the permittivity. The shifts are means along axis 3, for a field or a strain along it, and linearity is tested only there. Coordinations are Hoppe's effective ones.", "known_errors": ["Mean errors of r²SCAN+rVV10 against measurements at room temperature, with marks that were set beforehand: monoclinic and polar fluorites' static permittivity, 17% on 4 values (mark 25%); bulk yttria-stabilised zirconia's static permittivity, 21% on 4 values (mark 20%) and 44% on 1 change with doping, which misses; doped tetragonal and cubic films' static permittivity, 41% on 6 values (mark 25%), which misses; yttria-stabilised zirconia's optical permittivity, 9% on 1 value (mark 10%).", "For HfO2 and its alloys alone, the sizes were off by these amounts: static permittivity −31 to +145% (8 values).", "For ZrO2 and its alloys alone, the sizes were off by these amounts: static permittivity −11 to +27% (6 values); optical permittivity +9% (1 value).", "Laboratories differ by up to about half on these permittivities. Stiffnesses, piezoelectric constants, strained films and uncompensated vacancies weren't checked against measurements.", "Against denser k-meshes, in one or two doped cells, the semilocal permittivities, stiffnesses and e33 moved by 0.2% at most, and the shears' e by under 2%, but the one k-point splits tetragonal HfO2's two equal principal values by up to 6%.", "In 16 polar cells VASP, along our DFT code's patterns of shifts, differed on average by 2.9% in the ions' part of ε33, 3.7% in e33 and 0.6% in C33.", "In 3 doped hafnias, the standard deviation between two or three quasi-random arrangements was 0 to 2% in the monoclinic phase's mean static permittivity, 1 to 5% in the polar one's, 18 to 39% in the tetragonal one's and 7 to 43% in e33.", "In 5 doped zirconias, the standard deviation between two or three quasi-random arrangements was 0 to 1% in the monoclinic phase's mean static permittivity, 1 to 10% in the polar one's, 2 to 7% in the tetragonal one's and 3 to 32% in e33."], "doubts": ["Some of these results are doubtful; see the notes after them."], "phases": {"polar orthorhombic (Pca2₁)": {"mean_static_permittivity": {"r²SCAN+rVV10": 25.7, "r²SCAN": 26.1, "PBEsol": 28.0, "LDA": 27.5, "HSE06": 24.6}, "static_permittivity_11_22_33": {"r²SCAN+rVV10": [19.2, 27.7, 30.1], "r²SCAN": [19.6, 28.0, 30.8], "PBEsol": [20.3, 30.9, 32.8], "LDA": [19.7, 27.8, 35.0], "HSE06": [19.4, 25.9, 28.6]}, "mean_optical_permittivity": {"r²SCAN+rVV10": 4.71, "r²SCAN": 4.67, "PBEsol": 5.14, "LDA": 5.14, "HSE06": 4.36}, "e33_C_per_m2": {"r²SCAN+rVV10": -1.53, "r²SCAN": -1.78, "LDA": -1.59, "HSE06": -1.55}, "e31_C_per_m2": {"r²SCAN+rVV10": -1.45, "r²SCAN": -2.02, "LDA": 0.05, "HSE06": -1.87}, "e32_C_per_m2": {"r²SCAN+rVV10": -1.4, "r²SCAN": -1.44, "LDA": -1.16, "HSE06": -1.16}, "e15_C_per_m2": {"r²SCAN+rVV10": 0.19, "r²SCAN": 0.08, "LDA": 0.28, "HSE06": 0.03}, "e24_C_per_m2": {"r²SCAN+rVV10": 0.77, "r²SCAN": 0.55, "LDA": 1.18, "HSE06": 0.47}, "d33_pm_per_V": {"r²SCAN+rVV10": -4.5, "r²SCAN": -10.9, "LDA": -6.5, "HSE06": -6.5}, "d31_pm_per_V": {"r²SCAN+rVV10": -13.6, "r²SCAN": -25.5, "LDA": -0.2, "HSE06": -12.0}, "d32_pm_per_V": {"r²SCAN+rVV10": -6.4, "r²SCAN": -4.7, "LDA": -3.6, "HSE06": -1.0}, "d15_pm_per_V": {"r²SCAN+rVV10": 9.3, "r²SCAN": -8.0, "LDA": 9.4, "HSE06": -3.1}, "d24_pm_per_V": {"r²SCAN+rVV10": -0.6, "r²SCAN": -11.7, "LDA": 21.9, "HSE06": 2.6}, "d33f_pm_per_V": {"r²SCAN+rVV10": -8.37, "r²SCAN": -11.3, "LDA": -7.8, "HSE06": -7.44}, "C11_C22_C33_GPa": {"r²SCAN+rVV10": [252, 340, 314], "r²SCAN": [212, 329, 285], "LDA": [256, 351, 330], "HSE06": [205, 334, 284]}, "C23_C13_C12_GPa": {"r²SCAN+rVV10": [123, 73, 106], "r²SCAN": [110, 41, 91], "LDA": [128, 89, 116], "HSE06": [109, 30, 92]}, "C44_C55_C66_GPa": {"r²SCAN+rVV10": [58, 18, 80], "r²SCAN": [58, 18, 74], "LDA": [46, 30, 83], "HSE06": [60, 21, 73]}, "Hill_bulk_and_shear_moduli_GPa": {"r²SCAN+rVV10": [149, 54], "r²SCAN": [120, 50], "LDA": [167, 62], "HSE06": [130, 58]}, "gap_eV": {"r²SCAN+rVV10": 4.15, "r²SCAN": 4.16, "PBEsol": 3.62, "LDA": 3.65, "HSE06": 5.29}, "lattice_constants_A": {"r²SCAN+rVV10": [5.276, 5.014, 5.049], "r²SCAN": [5.306, 5.022, 5.067], "PBEsol": [5.262, 5.007, 5.043], "LDA": [5.199, 4.974, 5.002], "HSE06": [5.306, 5.005, 5.063]}, "no_value": {"PBEsol": "It's unstable against some strain, so nothing that rests on its stiffness is given."}, "what_explains_them_in_r²SCAN+rVV10": {"volume_per_cation_site_A3": 33.39, "density_g_per_cm3": 5.621, "by_element": {"Al": {"coordination": 4.8, "bond_A": 1.87, "bader_charge_e": 2.59, "mean_born_charge_e": 3.28, "shift_against_O_pm_per_MV_per_cm": 0.33, "shift_against_O_pm_per_percent_of_strain": -0.48}, "Zr": {"coordination": 6.1, "bond_A": 2.115, "bader_charge_e": 2.68, "mean_born_charge_e": 5.23, "shift_against_O_pm_per_MV_per_cm": 1.24, "shift_against_O_pm_per_percent_of_strain": -1.19}, "Ge": {"coordination": 5.3, "bond_A": 1.896, "bader_charge_e": 2.52, "mean_born_charge_e": 4.32, "shift_against_O_pm_per_MV_per_cm": 0.85, "shift_against_O_pm_per_percent_of_strain": -0.45}, "O": {"coordination": 2.9, "bond_A": 2.059, "bader_charge_e": -1.37, "mean_born_charge_e": -2.55}}, "largest_shear_stress_that_the_held_shape_leaves_GPa": 1.7, "anions'_mean_polar_shift_A": 0.145, "vacancies'_and_guest_anions'_sites": [{"what": "anion vacancy", "bonded_sites": ["Al", "Zr", "Zr", "Zr"], "nearest_dopant_A": 2.1, "nearest_vacancy_A": 3.5}, {"what": "anion vacancy", "bonded_sites": ["Al", "Zr", "Zr", "Zr"], "nearest_dopant_A": 2.1, "nearest_vacancy_A": 3.5}], "effective_polar_frequency_per_cm": 289, "ions'_part_of_the_permittivity_33": {"linear": 25.3, "between fields of ±1 MV/cm": 25.4}, "with_the_ions_clamped": {"e33_C_per_m2": 0.38, "C33_GPa": 414}, "ions'_part_of_e33_C_per_m2": {"linear": -1.91, "between strains of ±0.5%": -1.92}}}, "tetragonal (P4₂/nmc)": {"mean_static_permittivity": {"r²SCAN+rVV10": 25.0, "r²SCAN": 25.1, "PBEsol": 27.4, "LDA": 27.1, "HSE06": 24.2}, "static_permittivity's_principal_values": {"r²SCAN+rVV10": [19.8, 24.9, 30.2], "r²SCAN": [19.8, 25.3, 30.4], "PBEsol": [22.0, 26.8, 33.5], "LDA": [21.9, 26.1, 33.3], "HSE06": [19.4, 24.2, 29.0]}, "mean_optical_permittivity": {"r²SCAN+rVV10": 4.74, "r²SCAN": 4.71, "PBEsol": 5.16, "LDA": 5.15, "HSE06": 4.4}, "Hill_bulk_and_shear_moduli_GPa": {"r²SCAN+rVV10": [183, 60]}, "gap_eV": {"r²SCAN+rVV10": 4.19, "r²SCAN": 4.23, "PBEsol": 3.7, "LDA": 3.67, "HSE06": 5.45}, "lattice_constants_A": {"r²SCAN+rVV10": [5.18, 5.035, 5.043], "r²SCAN": [5.201, 5.048, 5.053], "PBEsol": [5.165, 5.028, 5.038], "LDA": [5.11, 4.989, 5.0], "HSE06": [5.188, 5.036, 5.04]}, "share_of_Hf_and_Zr_with_eight_bonds_of_those_that_vacancies_allow": {"r²SCAN+rVV10": 0.46, "r²SCAN": 0.46, "PBEsol": 0.46, "LDA": 0.56, "HSE06": 0.46}, "what_explains_them_in_r²SCAN+rVV10": {"volume_per_cation_site_A3": 32.88, "density_g_per_cm3": 5.708, "by_element": {"Al": {"coordination": 4.4, "bond_A": 1.828, "bader_charge_e": 2.59, "mean_born_charge_e": 3.22, "shift_against_O_pm_per_MV_per_cm": 0.46}, "Zr": {"coordination": 6.5, "bond_A": 2.139, "bader_charge_e": 2.69, "mean_born_charge_e": 5.24, "shift_against_O_pm_per_MV_per_cm": 1.01}, "Ge": {"coordination": 4.5, "bond_A": 1.818, "bader_charge_e": 2.52, "mean_born_charge_e": 4.1, "shift_against_O_pm_per_MV_per_cm": 0.87}, "O": {"coordination": 2.9, "bond_A": 2.058, "bader_charge_e": -1.38, "mean_born_charge_e": -2.54}}, "largest_shear_stress_that_the_held_shape_leaves_GPa": 0.5, "anions'_mean_tetragonal_shift_along_a_b_c_A": [0.32, 0.04, 0.04], "vacancies'_and_guest_anions'_sites": [{"what": "anion vacancy", "bonded_sites": ["Al", "Al", "Zr", "Zr"], "nearest_dopant_A": 2.1, "nearest_vacancy_A": 3.2}, {"what": "anion vacancy", "bonded_sites": ["Al", "Zr", "Zr", "Zr"], "nearest_dopant_A": 2.1, "nearest_vacancy_A": 3.2}], "effective_polar_frequency_per_cm": 292, "ions'_part_of_the_permittivity_33": {"linear": 22.9, "between fields of ±1 MV/cm": 23.0}}}, "monoclinic (P2₁/c)": {"mean_static_permittivity": {"r²SCAN+rVV10": 19.6, "r²SCAN": 19.7, "PBEsol": 20.5, "LDA": 19.2, "HSE06": 19.3}, "static_permittivity's_principal_values": {"r²SCAN+rVV10": [16.9, 20.4, 21.4], "r²SCAN": [17.2, 20.7, 21.1], "PBEsol": [17.8, 21.3, 22.3], "LDA": [16.6, 20.0, 20.9], "HSE06": [16.9, 19.7, 21.3]}, "mean_optical_permittivity": {"r²SCAN+rVV10": 4.58, "r²SCAN": 4.56, "PBEsol": 4.98, "LDA": 4.98, "HSE06": 4.26}, "Hill_bulk_and_shear_moduli_GPa": {"r²SCAN+rVV10": [184, 78]}, "gap_eV": {"r²SCAN+rVV10": 3.92, "r²SCAN": 3.97, "PBEsol": 3.28, "LDA": 3.24, "HSE06": 5.16}, "lattice_constants_A": {"r²SCAN+rVV10": [5.301, 5.099, 5.111], "r²SCAN": [5.319, 5.115, 5.122], "PBEsol": [5.282, 5.092, 5.119], "LDA": [5.227, 5.048, 5.087], "HSE06": [5.304, 5.108, 5.11]}, "what_explains_them_in_r²SCAN+rVV10": {"angles_deg": [90.0, 90.0, 98.8], "volume_per_cation_site_A3": 34.13, "density_g_per_cm3": 5.5, "by_element": {"Al": {"coordination": 5.0, "bond_A": 1.886, "bader_charge_e": 2.59, "mean_born_charge_e": 3.3, "shift_against_O_pm_per_MV_per_cm": 0.51}, "Zr": {"coordination": 6.3, "bond_A": 2.122, "bader_charge_e": 2.68, "mean_born_charge_e": 5.18, "shift_against_O_pm_per_MV_per_cm": 0.66}, "Ge": {"coordination": 4.9, "bond_A": 1.861, "bader_charge_e": 2.5, "mean_born_charge_e": 4.12, "shift_against_O_pm_per_MV_per_cm": 0.77}, "O": {"coordination": 3.0, "bond_A": 2.06, "bader_charge_e": -1.37, "mean_born_charge_e": -2.52}}, "largest_shear_stress_that_the_held_shape_leaves_GPa": 0.9, "vacancies'_and_guest_anions'_sites": [{"what": "anion vacancy", "bonded_sites": ["Al", "Ge", "Zr"], "nearest_dopant_A": 2.0, "nearest_vacancy_A": 2.8}, {"what": "anion vacancy", "bonded_sites": ["Al", "Ge", "Zr"], "nearest_dopant_A": 2.1, "nearest_vacancy_A": 2.8}], "effective_polar_frequency_per_cm": 336, "ions'_part_of_the_permittivity_33": {"linear": 16.1, "between fields of ±1 MV/cm": 16.1}}}}, "changes": {"from": "ZrO2, stress-free", "the polar phase's mean static permittivity": {"r²SCAN+rVV10": 0.7, "r²SCAN": 0.3, "PBEsol": 1.6, "LDA": 3.0, "HSE06": -0.2, "methods_agree_on_the_sign": "too close to tell"}, "the polar phase's e33, in C/m²": {"r²SCAN+rVV10": 0.13, "r²SCAN": -0.3, "LDA": 0.19, "HSE06": -0.14, "methods_agree_on_the_sign": "no"}, "the polar phase's d33 with its plane clamped, in pm/V": {"r²SCAN+rVV10": -3.94, "r²SCAN": -7.4, "LDA": -3.04, "HSE06": -3.88, "methods_agree_on_the_sign": "yes"}, "the tetragonal phase's mean static permittivity": {"r²SCAN+rVV10": -23.7, "r²SCAN": -31.7, "PBEsol": -24.1, "LDA": -13.1, "HSE06": -28.1, "methods_agree_on_the_sign": "yes"}, "the monoclinic phase's mean static permittivity": {"r²SCAN+rVV10": -0.2, "r²SCAN": -0.4, "PBEsol": -0.1, "LDA": -0.3, "HSE06": 0.1, "methods_agree_on_the_sign": "too close to tell"}}, "r²SCAN+rVV10_structure_of_the_polar_phase": {"cell_A": [[10.551, 0.0, 0.0], [0.0, 10.028, 0.0], [0.0, 0.0, 10.098]], "fractional_positions": {"Al": "0.9598 0.9996 0.9944; 0.4802 0.5266 0.4717; 0.5179 0.2342 0.2398; 0.3031 0.5425 0.7392", "Zr": "0.9879 0.9990 0.5050; 0.0137 0.7625 0.7625; 0.0152 0.7694 0.2463; 0.9727 0.4864 0.0056; 0.9922 0.5134 0.4880; 0.0077 0.2434 0.7521; 0.0047 0.2597 0.2606; 0.7623 0.9973 0.7512; 0.7620 0.0018 0.2408; 0.7335 0.7364 0.9803; 0.7415 0.7620 0.4989; 0.7542 0.4909 0.2653; 0.7186 0.2584 0.0090; 0.7258 0.2714 0.5042; 0.4923 0.9868 0.9880; 0.4910 0.9880 0.5105; 0.5250 0.7659 0.2489; 0.4794 0.4880 0.0366; 0.5061 0.2613 0.7481; 0.2619 0.9901 0.7668; 0.2737 0.9862 0.2458; 0.2322 0.7438 0.9985; 0.2382 0.7605 0.5096; 0.2641 0.4844 0.2696; 0.2051 0.2373 0.0159; 0.2618 0.2287 0.4730", "Ge": "0.7895 0.4976 0.7385; 0.5264 0.7260 0.7353", "O": "0.8506 0.8648 0.8786; 0.8931 0.8650 0.6278; 0.8650 0.8657 0.3756; 0.9096 0.8837 0.1259; 0.9159 0.6014 0.8345; 0.8194 0.5983 0.5823; 0.9242 0.6011 0.3245; 0.8092 0.5896 0.0856; 0.8264 0.3752 0.8775; 0.9254 0.3943 0.6430; 0.8665 0.3635 0.3862; 0.8752 0.3528 0.1326; 0.9237 0.0947 0.8429; 0.8372 0.1232 0.6020; 0.9196 0.1013 0.3399; 0.8172 0.0998 0.0736; 0.5913 0.8511 0.8524; 0.6489 0.9037 0.6108; 0.6138 0.9109 0.3637; 0.6534 0.8817 0.1067; 0.6784 0.6260 0.8091; 0.5667 0.6576 0.5708; 0.6855 0.6698 0.3262; 0.5705 0.6502 0.0801; 0.5564 0.3584 0.9123; 0.6682 0.3807 0.6718; 0.6201 0.4297 0.4170; 0.6212 0.3814 0.1545; 0.6606 0.1312 0.8515; 0.5713 0.1629 0.5807; 0.6697 0.1771 0.3284; 0.5672 0.1359 0.1014; 0.3438 0.8706 0.8967; 0.4039 0.8437 0.6487; 0.3698 0.8621 0.3861; 0.4048 0.8639 0.1310; 0.4316 0.6110 0.8325; 0.3313 0.5922 0.5729; 0.4321 0.5994 0.3155; 0.3079 0.5756 0.0816; 0.3431 0.3701 0.7258; 0.3698 0.3864 0.4259; 0.3834 0.3405 0.1554; 0.4224 0.1023 0.8329; 0.3297 0.0838 0.5896; 0.4166 0.1257 0.3484; 0.3189 0.0877 0.0745; 0.0935 0.8919 0.8971; 0.1405 0.8943 0.6358; 0.1169 0.8977 0.3844; 0.1637 0.8614 0.1447; 0.1833 0.6461 0.8173; 0.0745 0.6594 0.5873; 0.1727 0.6461 0.3446; 0.0588 0.6519 0.0730; 0.0879 0.3719 0.8872; 0.1210 0.3816 0.4016; 0.1253 0.3872 0.1420; 0.1740 0.1530 0.8338; 0.0882 0.1683 0.5772; 0.1758 0.1538 0.3122; 0.0582 0.1336 0.0819"}}, "notes_on_the_results": {"doubts": ["In r²SCAN+rVV10, r²SCAN, LDA and HSE06 the polar cell lies 26 to 31% of the way from the pure phase to the monoclinic phase or the tetragonal phase, so its piezoelectric constants can be far from an undistorted one's.", "In PBEsol the polar cell would deform if it were wholly free, so its permittivity is only that of a held cell.", "The polar phase's softest strain has a modulus of 12 GPa in r²SCAN+rVV10, 9 GPa in r²SCAN, 23 GPa in LDA and 17 GPa in HSE06, so the constants d that involve it are uncertain.", "In every method the tetragonal cell has distorted with the cell's own period, and only 46 to 56% of the Hf and Zr that could have eight bonds keep them. That can halve its permittivity."]}, "run_times": ["one phase's search with PET-MAD, and its r²SCAN+rVV10 relaxations in our DFT code, 6 runs (94 atoms): 718 to 7,123 s each on 8 vCPUs (AMD EPYC, Intel Xeon).", "r²SCAN+rVV10 relaxations and responses to fields and strains, for 3 phases, in our DFT code (94 atoms): 7,014 s on 16 vCPUs (Intel Xeon).", "the phases relaxed again in r²SCAN, in our DFT code, with steps from PET-MAD (94 atoms): 132 s on 8 vCPUs (Intel Xeon).", "r²SCAN relaxations and responses to fields and strains, for 3 phases, in our DFT code (94 atoms): 1,323 s on 16 vCPUs (AMD EPYC 9R45).", "the phases relaxed again in PBEsol, in our DFT code, with steps from PET-MAD (94 atoms): 397 s on 8 vCPUs (Intel Xeon).", "PBEsol relaxations and responses to fields and strains, for 3 phases, in our DFT code (94 atoms): 2,573 s on 16 vCPUs (Intel Xeon).", "the phases relaxed again in LDA, in our DFT code, with steps from PET-MAD (94 atoms): 423 s on 8 vCPUs (Intel Xeon).", "LDA relaxations and responses to fields and strains, for 3 phases, in our DFT code (94 atoms): 1,163 s on 16 vCPUs (AMD EPYC).", "HSE06 relaxations and responses to fields and strains, for 3 phases, in our DFT code (94 atoms): 17,623 s on 16 vCPUs (Intel Xeon)."]}